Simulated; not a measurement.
{"formula": "CdSnAs2", "space_group": "I-42d", "property": "relaxed structure and ground state", "method": {"name": "RPBE", "program": "dft", "in_general": "The crystal is relaxed with density functional theory in a plane-wave PAW code, using RPBE, a GGA functional, with spin. DFT starts from a learned potential's guess (PET-MAD or PET-OMat) where that lies near the starting structure, and from the starting structure too where the guess goes far. A few collinear magnetic orders are tried wherever a moment survives, and the relaxation keeps the starting symmetry unless such an order lowers it. All this is at 0 K, for perfectly ordered crystals, without zero-point energy, spin–orbit coupling, a Hubbard U or long-range dispersion forces."}, "values": {"volume_Å3_per_atom": 30.46, "density_g_per_cm3": 5.19, "formation_energy_eV_per_atom": -0.123, "band_gap_eV": 0.0, "magnetic_order": "none"}, "structure": {"cell": {"a": 6.291, "c": 12.312}, "sites": [["Cd", "4a", 0, 0, 0], ["Sn", "4b", 0, 0, 0.5], ["As", "8d", 0.2547, 0.25, 0.125]], "relaxed_in": "RPBE", "starting_structure": "a calculated one from the Materials Project", "before_relaxation": {"space_group": "I-42d", "cell": {"a": 6.146, "c": 12.042}, "sites": [["Cd", "4a", 0, 0, 0], ["Sn", "4b", 0, 0, 0.5], ["As", "8d", 0.2546, 0.25, 0.125]]}}, "notes_on_the_results": {"notes": ["Relaxed CdSnAs₂: space group I-42d, 8 atoms in the primitive cell, 30.46 Å³ per atom, 5.19 g/cm³", "Neighbours: Cd has 4 As at 2.72 Å [CdAs₄ tetrahedron]. Sn has 4 As at 2.69 Å [SnAs₄ tetrahedron]. As has 2 Sn at 2.69 Å and 2 Cd at 2.72 Å.", "Formation energy: −0.123 eV per atom, from hcp Cd (space group P6_3/mmc), grey Sn (space group Fd-3m) and grey As (space group R-3m).", "Magnetism: no moments survive from a start with parallel spins.", "Band gap (RPBE): none, or under 0.05 eV, as the valence and conduction bands touch or nearly do. They are at most 0.02 eV apart, and the search goes no further. The density of states at the Fermi level, averaged over about 0.1 eV, is under 0.02 per eV per atom."]}, "run_times": {"this_calculation": ["RPBE single point, 5 runs (8 atoms): from 3 s (75 k-points, light settings) to 21 s (36 k-points, spin-polarised) on 4 vCPUs, summing to 45 s.", "RPBE relaxation (8 atoms, 75 k-points, 5 steps): 20 s on 4 vCPUs (AMD EPYC).", "RPBE single point with band energies, 4 runs (8 atoms, 5×5×5 k-mesh): from 9 s (bands at 14 k-points) to 18 s (bands at 61 k-points) on 4 vCPUs, summing to 53 s.", "RPBE single point with band energies (8 atoms, 5×5×5 k-mesh, bands at 303 k-points): 33 s on 16 vCPUs (Intel Xeon).", "Together these used 17 vCPU-minutes."]}}